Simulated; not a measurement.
{"formula": "SrZrO3", "space_group": "R-3", "property": "band gap under pressure", "method": {"name": "r²SCAN, from cells of slightly less and more volume with the shape and atoms relaxed, at 0 K", "program": "dft", "known_error": "In our tests of r²SCAN on nine mostly stiff crystals without moments, the gap's dE/d ln V was on average 1.0 eV from the measured one and its dE/dP 7 meV per GPa, though a soft crystal's error per GPa can be many times that."}, "notes": ["The remaining notes are on the crystal's structure and ground state.", "The gap in r²SCAN is typically 20 to 30% too narrow, by our tests."], "caution": "Some of these results are doubtful; see the notes after them.", "structure": {"cell": {"a": 5.689, "c": 16.04}, "sites": [["Sr", "6c", 0, 0, 0.1344], ["Zr", "6c", 0, 0, 0.3471], ["O", "18f", 0.0162, 0.4049, 0.926]], "relaxed_in": "r²SCAN", "starting_structure": "a calculated one from the Open Quantum Materials Database"}, "values": {"gap_slope_with_pressure_meV_per_GPa": null, "gap_slope_with_log_volume_eV": null, "least_direct_gap_slope_with_log_volume_eV": null, "hydrostatic_bulk_modulus_GPa": 120}, "measured": ["Measured on SrZrO3 (Pnma): bulk modulus 157 GPa (powder, quoted from McKnight et al. and Knight and Bull)."], "ground_state": {"method": "r²SCAN", "program": "dft", "energy_above_hull_meV_per_atom": 69, "band_gap_eV": 5.37, "magnetic_order": "none"}, "notes_on_the_results": {"notes": ["With 2% less and more volume (steps of 0.02 in ln V), and the shape and atoms relaxed, the pressure changes by +2.50 and −2.32 GPa, which is a bulk modulus of 120 GPa. Each 1% of volume changes a by 0.23% and c by 0.55%.", "The r²SCAN gap changes by +45 meV when squeezed and by −56 meV when stretched. Those make no single slope. The squeezed side alone gives a dE/d ln V of −2.25 eV and the stretched side −2.82, and neither counts as a result.", "The least direct gap changes by +57 meV when squeezed and by −67 meV when stretched. Those make no single slope. The squeezed side alone gives a dE/d ln V of −2.84 eV and the stretched side −3.36, and neither counts as a result.", "The remaining notes are on the crystal's structure and ground state.", "The crystal lies 69 meV per atom above another structure of this formula, a measured one (COD 1528398) in space group Pnma."]}, "run_times": {"this_property": ["r²SCAN relaxation in a fixed cell, 5 runs (10 atoms, 320 k-points): from 3 s (1 step) to 8 s (2 steps) on 16 vCPUs, summing to 28 s.", "r²SCAN single point with band energies, 3 runs (10 atoms, 4×4×4 k-mesh, bands at 45 k-points): 7 s each on 4 vCPUs (AMD EPYC), summing to 21 s.", "Together these used 8.9 vCPU-minutes."]}}